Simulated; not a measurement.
{"formula": "TiMnRh2", "space_group": "Fm-3m", "property": "orbital make-up of the electronic states", "method": {"name": "r²SCAN, with Löwdin's projections of the states", "program": "our DFT code", "known_error": "In our tests on 61 crystals, our DFT code and VASP agreed within 0.05 eV on a centre and 1 point on a share nine times in ten, but another choice of orbitals often changes a share by 10 to 60% of itself, and typically moves a centre by 0.1 eV, or by 0.3 for an early metal's d and 0.7 for a metal's p."}, "notes": ["Our DFT code projects the states on free atoms' orbitals, made orthogonal by Löwdin's method, and our own script averages over energy, so counts and shares are approximate.", "A shell's centre is the mean energy of the middle 80% of its filled states, over all its element's atoms, and its marks are the means around their 10% and 90% points. Its count includes its share of the bonds, so a formally empty shell has one too.", "Energies are from the Fermi level, and states are counted down to −12 eV, or −17 for Ti 3d. A shell may have gaps between its marks, so its centre is a mean and needn't be a level. Weight in a distant band can pull a mark far out, and the centre too.", "Densities of states are of both spins, and are converged to about 5%, except beside narrow peaks and in dips. Those at the Fermi level are averaged over about 0.1 eV, so beside a steep edge they take in its tail.", "The rest of the states lies in shells that aren't named, such as most elements' outer s, or in no orbital, as between the atoms. Most metals' empty p shells aren't projected on, so their neighbours' counts and shares take in part of that weight.", "The remaining notes are on the crystal's structure and ground state.", "r²SCAN can give a metal moments that are too large, or that the real one lacks, and can choose the wrong order."], "values": {"filled_shells": {"Ti 3d": {"electrons_per_atom": 2.7, "centre_eV": -2.92, "lower_mark_eV": -5.1, "upper_mark_eV": -0.7}, "Mn 3d": {"electrons_per_atom": 5.5, "centre_eV": -3.2, "lower_mark_eV": -5.0, "upper_mark_eV": -1.4}, "Rh 4d": {"electrons_per_atom": 8.4, "centre_eV": -3.34, "lower_mark_eV": -5.1, "upper_mark_eV": -1.6}}, "states_at_the_fermi_level_per_eV_per_atom": 0.29, "mean_states_per_eV_per_atom_in_ranges_from_the_fermi_level": {"−1.5 to 0 eV": 0.53, "−0.3 to 0 eV": 0.16, "0 to 0.3 eV": 0.46, "0 to 1.5 eV": 1.15}, "shares_at_the_fermi_level_percent": {"Ti 3d": 43, "Rh 4d": 31, "Mn 3d": 8, "the rest": 18}, "states_at_the_fermi_level_per_eV_per_atom_of_its_element": {"Ti 3d": 0.5, "Mn 3d": 0.089, "Rh 4d": 0.18}}, "structure": {"cell": {"a": 6.12}, "sites": [["Ti", "4a", 0, 0, 0], ["Mn", "4b", 0.5, 0.5, 0.5], ["Rh", "8c", 0.25, 0.25, 0.25]], "relaxed_in": "r²SCAN", "starting_structure": "a calculated one from the Open Quantum Materials Database"}, "ground_state": {"method": "r²SCAN", "program": "our DFT code", "energy_above_hull_meV_per_atom": 0, "magnetic_order": "ferromagnetic"}, "notes_on_the_results": {"notes": ["Within 1.5 eV of the Fermi level the density of states, per eV and atom and averaged over about 0.1 eV, is highest (2.22) at the upper end of that range. Within 1.5 eV of the Fermi level it is lowest (0.13) at −0.15 eV."]}, "run_times": {"this_property": ["Our DFT code, r²SCAN single point with density of states (4 atoms, 10×10×10 k-mesh, 19×19×19 k-mesh for the density of states, spin-polarised): 30 s on 4 vCPUs (AMD EPYC)."]}}